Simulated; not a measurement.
{"title": "The resistivity that dilute O adds to ScAl", "method": "Plane-wave PAW DFT in our DFT code, at 570 eV with a Fermi–Dirac smearing of 0.1 eV. In a small cell of 64 sites, r²SCAN relaxed each defect from one or more shaken starts with no symmetry, and the lowest end was searched for lower electronic and magnetic states in each functional but LAK, which is run without spin, and only where r²SCAN finds no moment. A moment that gains under 0.01 eV is dropped. That form, and up to two within 0.2 eV of it, were then relaxed with their symmetry held in a large cell of 216 sites at the crystal's own lattice, which chose between them. The resistivity is that of a lone defect in the infinite metal, to all orders in the large cell's self-consistent potential (on 3×3×3 k-points), and is averaged over its equivalent sites and orientations. One at.% is one defect for each 100 of the crystal's atoms. PBEsol, RPBE and LAK take the same structure, scaled to their own volume of the crystal. It's the cold, dilute limit, with no phonons, clusters or Kondo effect, and with no spin–orbit coupling unless that is named.", "our tests": "In our r²SCAN tests on about ten symmetric defects in six good metals, a denser mesh or a smearing of 0.04 eV changed the resistivity by at most 2%, and a cell of half the size by at most 4% (or 5% for one very weak scatterer). On 28 impurities' places, about twice as many fresh starts of the same kinds found nothing lower by more than about 0.01 eV, but other kinds of start often did. The functionals' spread is no bound on the error. Every guest between the sites also had a separate search, which began with it in a host atom's place. That found a lower form for about one in twelve, all in compounds, and their records give that form or tell of it. About half of all the guests between the sites also had a wider search in VASP, which led to a form lower than ours for about 4% of them, so some of the rest probably have one too. Where H, B, C, N, O, F, P, S, Cl or Ar stands for a host atom, it was also searched from farther off that site. That found a lower form or pair at about one site in five, as their records say. Other guests had that search only in a few roomy hosts. About 600 of the searched sites also had a wider search in VASP, which led to a still lower form or pair at about 4% of them, so some of the rest probably have one too.", "lab check": "This method passed its lab check on elemental metals. The main method differed from the measured residual resistivities of 67 solutes and vacancies, in 12 elemental metals, by 30% on average, where our limit for passing is 35%. The 6 vacancies were off by a factor of 1.6 on average (5 too high), and the 12 solutes in cobalt by a factor of 1.6 on average (11 too low). The worst was a magnetic solute, too low by a factor of 4.9 in r²SCAN, but within a quarter in three other functionals. The main method differed from 6 less certain values, among them Ru's only two, by a factor of 2.3 on average. We found no measurement for Rh, Ir or a compound.", "host": {"formula": "ScAl", "structure": "CsCl type", "space group": "Pm-3m (221)", "a, b and c in r²SCAN, Å": [3.371, 3.371, 3.371]}, "defects": [{"defect": "O between the sites", "the added resistivity in the dilute limit, in µΩ·cm per at.%, as a mean over directions": {"r²SCAN": 9.85, "PBEsol": 10.7, "RPBE": 9.93, "LAK": 9.47}, "the methods' range, as % of their mean": 12, "that resistivity from the small cell, in r²SCAN": {"relaxed": 9.96}, "the relaxed defect, in r²SCAN": {"nearest atoms' distances from it, Å (and those of their sites in the perfect crystal)": ["2 Al at 1.91 (1.69)", "4 Sc at 2.30 (2.38)"], "largest move of a host atom, Å": 0.22, "swelling of the crystal at a fixed number of sites, Å³, from the stress": 0.7, "Bader charge, e": -1.8, "host atoms' median Bader charges, e": {"Sc": 1.28, "Al": -1.28}}, "search": {"starts": 6, "of which ended in this form": 6}}, {"defect": "O beside a vacancy on the Sc site", "the added resistivity in the dilute limit, in µΩ·cm per at.%, as a mean over directions": {"r²SCAN": 22.4, "PBEsol": 23.4, "RPBE": 21.6, "LAK": 22.1}, "the methods' range, as % of their mean": 8, "that resistivity from the small cell, in r²SCAN": {"relaxed": 25.8, "with the host's atoms left on their sites": 23.0}, "the relaxed defect, in r²SCAN": {"nearest atoms' distances from it, Å (and those of their sites in the perfect crystal)": ["2 Al at 1.85 (1.69)", "1 Sc at 2.17 (2.22)", "2 Sc at 2.27 (2.39)"], "largest move of a host atom, Å": 0.4, "distance from the site's middle, Å": 2.55, "swelling of the crystal at a fixed number of sites, Å³, from the stress": -6.8, "Bader charge, e": -1.77, "host atoms' median Bader charges, e": {"Sc": 1.28, "Al": -1.28}}, "search": {"starts": 6, "of which ended in this form": 2, "next lowest ends, in r²SCAN": [{"eV higher, in the small cell": 1.3, "nearest atoms": {"Al": 2, "Sc": 3}, "shortest distance, Å": 1.89}, {"eV higher, in the small cell": 1.99, "nearest atoms": {"Al": 3, "Sc": 1}, "shortest distance, Å": 1.86}, {"eV higher, in the small cell": 2.02, "nearest atoms": {"Al": 4, "Sc": 1}, "shortest distance, Å": 2.0}]}, "doubts": ["Some of these results are doubtful; see the notes after them."], "notes_on_the_results": {"doubts": ["The small cell's value is 15% higher, so the large one's may not have converged."]}}, {"defect": "O bound to a vacancy on the Al site", "the added resistivity in the dilute limit, in µΩ·cm per at.%, as a mean over directions": {"r²SCAN": 19.8, "PBEsol": 21.1, "RPBE": 19.4, "LAK": 19.5}, "the methods' range, as % of their mean": 9, "that resistivity from the small cell, in r²SCAN": {"relaxed": 21.7, "with the host's atoms left on their sites": 22.0}, "the relaxed defect, in r²SCAN": {"nearest atoms' distances from it, Å (and those of their sites in the perfect crystal)": ["1 Al at 1.84 (1.62)", "4 Sc at 2.19 (2.38)"], "largest move of a host atom, Å": 0.22, "distance from the site's middle, Å": 1.75, "swelling of the crystal at a fixed number of sites, Å³, from the stress": -2.6, "Bader charge, e": -1.65, "host atoms' median Bader charges, e": {"Sc": 1.28, "Al": -1.29}}, "search": {"starts": 6, "of which ended in this form": 4, "next lowest ends, in r²SCAN": [{"eV higher, in the small cell": 0.45, "nearest atoms": {"Al": 1, "Sc": 5}, "shortest distance, Å": 1.91}]}}], "where it sits": {"about": "Each place's energy over the lowest one's, in eV, with any host atom that it replaces returned to the crystal. Vibrations are left out, and this doesn't say how much dissolves. The energies depend on the host's chemical potentials, and are given at the two outer bounds, where one of its own point defects costs nothing. A compound that forms a second phase first can stop an eV or more short of either. A functional is left out if those defects lack it, or if in it they would form by themselves. A place that is lowest at both bounds is lowest at any composition, and otherwise these don't settle it.", "at the bound that is rich in Sc": {"between the sites": {"r²SCAN": 0.1, "PBEsol": 0.0, "RPBE": 0.18}, "beside a vacancy on the Sc site": {"r²SCAN": 1.2, "PBEsol": 1.3, "RPBE": 1.11}, "bound to a vacancy on the Al site": {"r²SCAN": 0.0, "PBEsol": 0.02, "RPBE": 0.0}}, "at the bound that is rich in Al": {"between the sites": {"r²SCAN": 0.0, "PBEsol": 0.0, "RPBE": 0.0}, "beside a vacancy on the Sc site": {"r²SCAN": 0.16, "PBEsol": 0.34, "RPBE": 0.09}, "bound to a vacancy on the Al site": {"r²SCAN": 0.84, "PBEsol": 0.98, "RPBE": 0.67}}, "halfway between those": {"between the sites": {"r²SCAN": 0.0, "PBEsol": 0.0, "RPBE": 0.0}, "beside a vacancy on the Sc site": {"r²SCAN": 0.63, "PBEsol": 0.82, "RPBE": 0.51}, "bound to a vacancy on the Al site": {"r²SCAN": 0.37, "PBEsol": 0.5, "RPBE": 0.25}}}, "series": ["The resistivity of O between the sites in conductors for wiring", "The resistivity of foreign atoms between the sites of ScAl", "The resistivity of O in place of an atom in conductors for wiring", "The resistivity of foreign atoms on the Sc site of ScAl", "The resistivity of foreign atoms on the Al site of ScAl"], "structures, in r²SCAN": {"crystal": {"primitive vectors, Å": [[3.3712, 0.0, 0.0], [0.0, 3.3712, 0.0], [0.0, 0.0, 3.3712]], "atoms, Å": ["Sc 1.6856 1.6856 1.6856", "Al 0 0 0"], "supercell, in primitive vectors": [[3, 3, 3], [-3, 3, -3], [-3, 3, 3]]}, "O between the sites": {"place in the crystal, Å": [0.0, 0.0, 1.686], "nearest atoms, from there": ["O 0 0 0", "Al 0 0 1.907", "Al 0 0 -1.907", "Sc -1.623 -1.623 0", "Sc 1.623 1.623 0", "Sc 1.623 -1.623 0", "Sc -1.623 1.623 0", "Al 3.343 0 1.711", "Al 3.343 0 -1.711", "Al -3.343 0 1.711", "Al 0 3.343 -1.711", "Al 0 3.343 1.711", "Al 0 -3.343 -1.711", "Al 0 -3.343 1.711", "Al -3.343 0 -1.711", "Sc 1.707 1.707 3.41", "Sc 1.707 1.707 -3.41", "Sc -1.707 -1.707 3.41", "Sc -1.707 1.707 3.41", "Sc 1.707 -1.707 3.41", "Sc 1.707 -1.707 -3.41", "Sc -1.707 -1.707 -3.41", "Sc -1.707 1.707 -3.41"]}, "O beside a vacancy on the Sc site": {"place in the crystal, Å": [1.686, 1.686, 1.686], "nearest atoms, from there": ["Al -1.442 1.442 -1.478", "Al -1.442 1.442 1.478", "O 1.802 -1.802 0", "Al -1.474 -1.499 1.54", "Al 1.499 1.474 -1.54", "Al -1.474 -1.499 -1.54", "Al 1.499 1.474 1.54", "Al 1.564 -1.564 1.817", "Al 1.564 -1.564 -1.817", "Sc 3.354 -0.139 0", "Sc 0.139 -3.354 0", "Sc 0.022 3.467 0", "Sc -3.467 -0.022 0", "Sc -0.009 0.009 3.54", "Sc -0.009 0.009 -3.54", "Sc -3.261 3.261 0", "Sc 3.271 3.258 0", "Sc -3.258 -3.271 0", "Sc -0.001 3.288 -3.296", "Sc -3.288 0.001 3.296", "Sc -0.001 3.288 3.296", "Sc -3.288 0.001 -3.296", "Sc 3.336 -3.336 0", "Sc 3.332 0.036 3.357", "Sc 3.332 0.036 -3.357", "Sc -0.036 -3.332 3.357", "Sc -0.036 -3.332 -3.357"]}, "O bound to a vacancy on the Al site": {"place in the crystal, Å": [0.0, 0.0, 0.0], "nearest atoms, from there": ["O 0 1.747 0", "Sc 1.547 1.577 -1.547", "Sc 1.547 1.577 1.547", "Sc -1.547 1.577 -1.547", "Sc -1.547 1.577 1.547", "Sc -1.632 -1.668 1.632", "Sc 1.632 -1.668 1.632", "Sc 1.632 -1.668 -1.632", "Sc -1.632 -1.668 -1.632", "Al 0 -0.034 3.368", "Al 0 -0.034 -3.368", "Al 3.368 -0.034 0", "Al -3.368 -0.034 0", "Al 0 -3.402 0", "Al 0 3.591 0", "Al 3.329 0.016 3.329", "Al 3.329 0.016 -3.329", "Al -3.329 0.016 3.329", "Al -3.329 0.016 -3.329", "Al 0 3.359 -3.315", "Al 3.315 3.359 0", "Al -3.315 3.359 0", "Al 0 3.359 3.315", "Al 3.369 -3.378 0", "Al -3.369 -3.378 0", "Al 0 -3.378 3.369", "Al 0 -3.378 -3.369"]}}, "run_times": ["r²SCAN relaxation of the perfect crystal in our DFT code (2 atoms): 9 s on 8 vCPUs (AMD EPYC).", "r²SCAN relaxations from several starts, without symmetry, in our DFT code, 3 runs (64 to 65 atoms): 996 to 1,522 s each on 16 vCPUs (AMD EPYC 9755, Intel Xeon 6975P-C).", "r²SCAN search for lower electronic states in our DFT code, 3 runs (64 to 65 atoms): 185 to 474 s each on 16 vCPUs (AMD EPYC, Intel Xeon, Intel Xeon Platinum 8375C).", "PBEsol stresses of the perfect crystal, for its volume, in our DFT code (2 atoms): 14 s on 8 vCPUs (AMD EPYC).", "PBEsol search for lower electronic states in our DFT code, 3 runs (64 to 65 atoms): 113 to 211 s each on 16 vCPUs (Intel Xeon, Intel Xeon 6975P-C).", "RPBE stresses of the perfect crystal, for its volume, in our DFT code (2 atoms): 13 s on 8 vCPUs (AMD EPYC).", "RPBE search for lower electronic states in our DFT code, 3 runs (64 to 65 atoms): 174 to 329 s each on 16 vCPUs (AMD EPYC 9755, Intel Xeon).", "r²SCAN relaxation in our DFT code, 3 runs (216 to 217 atoms): 212 to 518 s each on 16 vCPUs (AMD EPYC, Intel Xeon, Intel Xeon 6975P-C).", "r²SCAN residual resistivity in our DFT code, 8 runs (64 to 217 atoms): 63 to 771 s each on 16 vCPUs (AMD EPYC, Intel Xeon, Intel Xeon 6975P-C).", "PBEsol residual resistivity in our DFT code, 2 runs (216 to 217 atoms): 409 to 575 s each on 16 vCPUs (AMD EPYC 9755, Intel Xeon 6975P-C).", "RPBE residual resistivity in our DFT code, 3 runs (216 to 217 atoms): 493 to 584 s each on 16 vCPUs (Intel Xeon, Intel Xeon Platinum 8488C).", "LAK stresses of the perfect crystal, for its volume, in our DFT code (2 atoms): 16 s on 8 vCPUs (AMD EPYC).", "LAK residual resistivity in our DFT code (217 atoms): 751 s on 16 vCPUs (Intel Xeon Platinum 8375C).", "r²SCAN single point on the perfect supercell in our DFT code, 2 runs (64 to 216 atoms): 10 to 65 s each on 16 vCPUs (AMD EPYC, Intel Xeon).", "PBEsol single point on the perfect supercell in our DFT code (216 atoms): 70 s on 16 vCPUs (Intel Xeon Platinum 8488C).", "RPBE single point on the perfect supercell in our DFT code (216 atoms): 50 s on 16 vCPUs (Intel Xeon 6975P-C).", "r²SCAN stresses of the perfect crystal, for its volume, in our DFT code (2 atoms): 14 s on 8 vCPUs (AMD EPYC).", "PBEsol residual resistivity in our DFT code, in which at least one calculation stopped for want of memory: 747 s on 16 vCPUs (Intel Xeon).", "PBEsol residual resistivity in our DFT code (216 atoms): 22 s on one H100.", "LAK residual resistivity in our DFT code, in which at least one calculation stopped for want of memory, 2 runs: 206 to 511 s each on 16 vCPUs (AMD EPYC, Intel Xeon).", "LAK residual resistivity in our DFT code, 2 runs (216 atoms): 27 to 31 s each on one H100."]}